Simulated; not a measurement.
{"formula": "MgMo4Rh5", "space_group": "P4/mmm", "property": "orbital make-up of the electronic states", "method": {"name": "r²SCAN, with Löwdin's projections of the states", "program": "our DFT code", "known_error": "In our tests on 61 crystals, our DFT code and VASP agreed within 0.05 eV on a centre and 1 point on a share nine times in ten, but another choice of orbitals often changes a share by 10 to 60% of itself, and typically moves a centre by 0.1 eV, or by 0.3 for an early metal's d and 0.7 for a metal's p."}, "notes": ["Our DFT code projects the states on free atoms' orbitals, made orthogonal by Löwdin's method, and our own script averages over energy, so counts and shares are approximate.", "A shell's centre is the mean energy of the middle 80% of its filled states, over all its element's atoms, and its marks are the means around their 10% and 90% points. Its count includes its share of the bonds, so a formally empty shell has one too.", "Energies are from the Fermi level, and states are counted down to −12 eV, or −17 for Mo 4d. A shell may have gaps between its marks, so its centre is a mean and needn't be a level. Weight in a distant band can pull a mark far out, and the centre too.", "Densities of states are of both spins, and are converged to about 5%, except beside narrow peaks and in dips. Those at the Fermi level are averaged over about 0.1 eV, so beside a steep edge they take in its tail.", "The rest of the states lies in shells that aren't named, such as most elements' outer s, or in no orbital, as between the atoms. Most metals' empty p shells aren't projected on, so their neighbours' counts and shares take in part of that weight."], "structure": {"cell": {"a": 2.768, "c": 18.99}, "sites": [["Mg", "1a", 0, 0, 0], ["Mo", "2g", 0, 0, 0.1956], ["Mo", "2g", 0, 0, 0.3986], ["Rh", "1d", 0.5, 0.5, 0.5], ["Rh", "2h", 0.5, 0.5, 0.1008], ["Rh", "2h", 0.5, 0.5, 0.2982]], "relaxed_in": "r²SCAN", "starting_structure": "a calculated one from the Alexandria database"}, "values": {"filled_shells": {"Mo 4d": {"electrons_per_atom": 5.1, "centre_eV": -2.78, "lower_mark_eV": -5.2, "upper_mark_eV": -0.6}, "Rh 4d": {"electrons_per_atom": 8.2, "centre_eV": -3.01, "lower_mark_eV": -5.0, "upper_mark_eV": -1.0}}, "states_at_the_fermi_level_per_eV_per_atom": 0.53, "mean_states_per_eV_per_atom_in_ranges_from_the_fermi_level": {"−1.5 to 0 eV": 1.01, "−0.3 to 0 eV": 0.65, "0 to 0.3 eV": 0.49, "0 to 1.5 eV": 0.79}, "shares_at_the_fermi_level_percent": {"Mo 4d": 50, "Rh 4d": 36, "the rest": 14}, "states_at_the_fermi_level_per_eV_per_atom_of_its_element": {"Mo 4d": 0.67, "Rh 4d": 0.38}}, "ground_state": {"method": "r²SCAN", "program": "our DFT code", "energy_above_hull_meV_per_atom": 31, "magnetic_order": "none"}, "notes_on_the_results": {"notes": ["Within 1.5 eV of the Fermi level the density of states, per eV and atom and averaged over about 0.1 eV, is highest (1.43) at the lower end of that range. Within 1.5 eV of the Fermi level it is lowest (0.45) at +0.35 eV."]}, "run_times": {"this_property": ["Our DFT code, r²SCAN single point with density of states (10 atoms, 507 k-points, 2,304-point k-mesh for the density of states): 21 s on 16 vCPUs (AMD EPYC)."]}}